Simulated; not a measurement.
{"formula": "Cd(NH3)2Cl2", "space_group": "C2/m", "property": "band gap", "method": {"name": "HSE06, without phonons or spin–orbit coupling, but for the values that name the coupling", "program": "our DFT code"}, "notes": ["Coordinates of k are in the reciprocal axes of the conventional cell."], "values": {"band_gap_eV": 5.08, "gap_type": "indirect, but nearly direct", "valence_top_at": "zone-boundary point k = (1, 0, −0.5)", "conduction_bottom_at": "Γ", "least_direct_gap_eV": 5.09, "least_direct_gap_at": "Γ", "band_gap_with_spin_orbit_eV": 5.07}, "structure": {"cell": {"a": 8.189, "b": 8.062, "c": 3.946, "beta": 90.28}, "sites": [["Cd", "2a", 0, 0, 0], ["N", "4i", 0.2752, 0, 0.0131], ["H", "4i", 0.327, 0, 0.7796], ["H", "8j", 0.1801, 0.3987, 0.8623], ["Cl", "4h", 0, 0.2314, 0.5]], "relaxed_in": "r²SCAN+rVV10", "starting_structure": "a calculated one from the Materials Project"}, "ground_state": {"method": "r²SCAN+rVV10", "program": "our DFT code", "energy_above_hull_meV_per_atom": 0, "band_gap_eV": 4.15, "magnetic_order": "none"}, "repeats": [{"of": "relaxation and ground state", "report": ["VASP relaxed Cd(NH₃)₂Cl₂ again in r²SCAN+rVV10, from our DFT code's structure but with its own starting spins, with VASP's own PAW files and energies of the elements. Our DFT code's values are in brackets.", "It has space group C2/m, with a = 8.175 Å (8.189 Å), b = 8.054 Å (8.062 Å), c = 3.949 Å (3.946 Å), β = 90.35° (90.28°), and no atom shifted by more than 0.005 Å within the cell.", "Formation energy: −0.734 eV per atom (−0.738).", "Volume: 11.82 Å³ per atom (11.84).", "Gap in HSE06: 5.07 eV (5.08).", "Gap in r²SCAN+rVV10: 4.13 eV (4.15).", "For the gap, VASP ran HSE06 on a coarse k-mesh. Its gap is corrected by the change in our DFT code's from that mesh to the ground state's, which is under 0.01 eV."], "run_times": {"this_calculation": ["The learned potential PET-OMat, finite-difference Hessian to precondition DFT's relaxation, 2 runs (11 atoms): 11 to 12 s each on 4 vCPUs (Intel Xeon).", "Our DFT code, HSE06 single point with band energies (11 atoms, 24 k-points, bands at 2 k-points): 10 s on 16 vCPUs (AMD EPYC)."]}}, {"of": "a study of the band edges with spin–orbit coupling", "report": ["VASP calculated the crystal again in r²SCAN with spin–orbit coupling, self-consistently and with no atom moved. VASP's levels were taken at the k-points of our DFT code's edges. The bands without the coupling are our DFT code's.", "Band gap with the coupling: 4.19 eV, indirect, from the zone-boundary point k = (1, 0, −0.5) to Γ. At the conduction edge's k-point the direct gap is only 12 meV wider. Here k is in the reciprocal axes of the conventional cell.", "Without the coupling, neither edge is a threefold level that lies clear of the other bands, so no split-off energy is given.", "The crystal has an inversion, which with time reversal keeps every level twofold, so no band's spins are split."]}], "notes_on_the_results": {"notes": ["The gap with spin–orbit coupling is HSE06's, less the 0.01 eV that the coupling takes from the gap in r²SCAN on this structure.", "The remaining notes are on the crystal's structure and ground state.", "The crystal's relaxation began in space group C2 with 11 atoms in the primitive cell, and ended within 0.03 Å of the higher symmetry of space group C2/m."], "on_the_method": {"known_error": "In our tests on ten ionic halides to which it gave 4 to 6 eV, HSE06 was 1.1 to 2.6 eV narrower than the measured band gap."}}, "run_times": {"this_property": ["Our DFT code, HSE06 single point with band energies (11 atoms, 48 k-points, bands at 2 k-points): 12 s on 16 vCPUs (AMD EPYC).", "Our DFT code, r²SCAN single point, 2 runs (11 atoms): 7 s (64 k-points) and 16 s (300 k-points) on 4 vCPUs.", "Our DFT code, r²SCAN single point with band energies, 2 runs (11 atoms, 64 k-points): 11 s (bands at 10 k-points) and 15 s (bands at 114 k-points) on 4 vCPUs (Intel Xeon).", "Our DFT code, r²SCAN+SOC single point with band energies (11 atoms, 64 k-points, with a search for the band edges over many further k-points): 7 s on 16 vCPUs (AMD EPYC).", "Together these used 8.3 vCPU-minutes.", "Of these, the runs added for a study of the band edges with spin–orbit coupling (methods run: r²SCAN, r²SCAN+SOC) used 5.1 vCPU-minutes.", "A calculation may also rest on runs that weren't added for it."]}}